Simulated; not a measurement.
{"formula": "NaEuVO4", "space_group": "Cmcm", "property": "orbital make-up of the electronic states", "method": {"name": "r²SCAN, with Löwdin's projections of the states", "program": "our DFT code", "known_error": "In our tests on 61 crystals, our DFT code and VASP agreed within 0.05 eV on a centre and 1 point on a share nine times in ten, but another choice of orbitals often changes a share by 10 to 60% of itself, and typically moves a centre by 0.1 eV, or by 0.3 for an early metal's d and 0.7 for a metal's p."}, "notes": ["Our DFT code projects the states on free atoms' orbitals, made orthogonal by Löwdin's method, and our own script averages over energy, so counts and shares are approximate.", "A shell's centre is the mean energy of the middle 80% of its filled states, over all its element's atoms, and its marks are the means around their 10% and 90% points. Its count includes its share of the bonds, so a formally empty shell has one too.", "What a shell has below the lowest energy that is counted, as in the 2s bands of N, O and F, is left out, so its count can be short.", "Energies are from the Fermi level, and states are counted down to −12 eV. A shell may have gaps between its marks, so its centre is a mean and needn't be a level. Weight in a distant band can pull a mark far out, and the centre too.", "Densities of states are of both spins, and are converged to about 5%, except beside narrow peaks and in dips. Those at the Fermi level are averaged over about 0.1 eV, so beside a steep edge they take in its tail.", "The rest of the states lies in shells that aren't named, such as most elements' outer s, or in no orbital, as between the atoms. Most metals' empty p shells aren't projected on, so their neighbours' counts and shares take in part of that weight.", "The d shell of Eu is wide enough to take in part of the neighbours' states, so its weight in the filled states and at the Fermi level can be too high.", "These states are calculated without spin–orbit coupling, which would split Eu 4f.", "The remaining notes are on the crystal's structure and ground state.", "r²SCAN can make the volume of a compound of divalent Eu 5% too small.", "r²SCAN can choose the wrong magnetic order in a metal."], "caution": "Some of these results are doubtful; see the notes after them.", "values": {"filled_shells": {"Eu 5d": {"electrons_per_atom": 0.9, "centre_eV": -5.91, "lower_mark_eV": -6.7, "upper_mark_eV": -4.3}, "Eu 4f": {"electrons_per_atom": 6.8, "centre_eV": -0.21, "lower_mark_eV": -0.3, "upper_mark_eV": -0.1}, "V 3d": {"electrons_per_atom": 3.0, "centre_eV": -6.32, "lower_mark_eV": -6.8, "upper_mark_eV": -3.7}, "O 2p": {"electrons_per_atom": 4.8, "centre_eV": -5.41, "lower_mark_eV": -6.6, "upper_mark_eV": -4.1}}, "states_at_the_fermi_level_per_eV_per_atom": 0.11, "mean_states_per_eV_per_atom_in_ranges_from_the_fermi_level": {"−1.5 to 0 eV": 0.67, "−0.3 to 0 eV": 3.12, "0 to 0.3 eV": 0.056, "0 to 1.5 eV": 0.4}, "shares_at_the_fermi_level_percent": {"Eu 4f": 93, "V 3d": 3, "O 2p": 3, "the rest": 1}, "states_at_the_fermi_level_per_eV_per_atom_of_its_element": {"Eu 5d": 0.003, "Eu 4f": 0.7, "V 3d": 0.021, "O 2p": 0.005}}, "structure": {"cell": {"a": 6.019, "b": 9.441, "c": 7.297}, "sites": [["Na", "4c", 0, 0.3242, 0.25], ["Eu", "4a", 0, 0, 0], ["V", "4c", 0, 0.6452, 0.25], ["O", "8f", 0, 0.2517, 0.5581], ["O", "8g", 0.2352, 0.5348, 0.25]], "relaxed_in": "r²SCAN", "starting_structure": "a calculated one from the Open Quantum Materials Database"}, "ground_state": {"method": "r²SCAN", "program": "our DFT code", "energy_above_hull_meV_per_atom": 18, "magnetic_order": "ferromagnetic"}, "notes_on_the_results": {"notes": ["Averaged over about 0.1 eV, the curve that gives the ranges' means has 0.776 at its own Fermi level, so the figures at the Fermi level depend much on how the states are smeared and sampled.", "Within 1.5 eV of the Fermi level the density of states, per eV and atom and averaged over about 0.1 eV, is highest (3.69) at −0.20 eV. It stays above half of that from −0.33 to −0.08 eV. Unaveraged, it is under 0.002, as in a gap or a very light band, from about −3.68 to −0.38 eV.", "The remaining notes are on the crystal's structure and ground state.", "r²SCAN puts europium's filled 4f states too high, which often closes a gap, and then makes its magnetic order unreliable. In that functional the crystal's electrons nearly fill whole bands, so the real one may well be a semiconductor."]}, "run_times": {"this_property": ["Our DFT code, r²SCAN single point with density of states (14 atoms, 245 k-points, 1,521-point k-mesh for the density of states, spin-polarised): 99 s on 16 vCPUs (Intel Xeon)."]}}